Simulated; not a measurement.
{"formula": "Ca2OClF", "space_group": "C2/m", "property": "orbital make-up of the electronic states", "method": {"name": "r²SCAN, with Löwdin's projections of the states", "program": "our DFT code", "known_error": "In our tests on 61 crystals, our DFT code and VASP agreed within 0.05 eV on a centre and 1 point on a share nine times in ten, but another choice of orbitals often changes a share by 10 to 60% of itself, and typically moves a centre by 0.1 eV, or by 0.3 for an early metal's d and 0.7 for a metal's p."}, "notes": ["Our DFT code projects the states on free atoms' orbitals, made orthogonal by Löwdin's method, and our own script averages over energy, so counts and shares are approximate.", "A shell's centre is the mean energy of the middle 80% of its filled states, over all its element's atoms, and its marks are the means around their 10% and 90% points. Its count includes its share of the bonds, so a formally empty shell has one too.", "What a shell has below the lowest energy that is counted, as in the 2s bands of N, O and F, is left out, so its count can be short.", "Energies are from the valence-band top, and states are counted down to −12 eV. A shell may have gaps between its marks, so its centre is a mean and needn't be a level. Weight in a distant band can pull a mark far out, and the centre too.", "The shares of the highest filled and the lowest empty state are means over any states that are degenerate with them. Those within 0.3 eV can differ, since a flatter band nearby can outweigh that state.", "The empty d shell of Ca is projected on for the shares, and not for the counts.", "The d shell of Ca is wide enough to take in part of the neighbours' states, so its weight in the filled states can be too high.", "The remaining notes are on the crystal's structure and ground state.", "The gap in r²SCAN is typically 20 to 30% too narrow, by our tests."], "caution": "Some of these results are doubtful; see the notes after them.", "structure": {"cell": {"a": 13.116, "b": 3.865, "c": 9.408, "beta": 128.79}, "sites": [["Ca", "4i", 0.069, 0, 0.3128], ["Ca", "4i", 0.3182, 0, 0.9368], ["O", "4i", 0.1339, 0, 0.9101], ["Cl", "4i", 0.3259, 0, 0.3995], ["F", "4i", 0.4288, 0, 0.8121]], "relaxed_in": "r²SCAN", "starting_structure": "a calculated one from the Alexandria database"}, "values": {"filled_shells": {"O 2p": {"electrons_per_atom": 5.4, "centre_eV": -0.39, "lower_mark_eV": -0.8, "upper_mark_eV": -0.1}, "Cl 3p": {"electrons_per_atom": 5.8, "centre_eV": -2.61, "lower_mark_eV": -3.5, "upper_mark_eV": -2.1}, "F 2p": {"electrons_per_atom": 5.8, "centre_eV": -4.07, "lower_mark_eV": -4.4, "upper_mark_eV": -3.1}}, "shares_within_0.3_eV_of_the_valence_band_top_percent": {"O 2p": 84, "Ca 3d": 11, "Cl 3p": 1, "F 2p": 1, "the rest": 3}, "shares_within_0.3_eV_of_the_conduction_band_bottom_percent": {"Ca 3d": 18, "Cl 3p": 1, "O 2p": 1, "the rest": 80}, "shares_of_the_highest_filled_state_percent": {"O 2p": 87, "Ca 3d": 7, "Cl 3p": 2, "F 2p": 1, "the rest": 3}, "shares_of_the_lowest_empty_state_percent": {"Ca 3d": 15, "the rest": 85}}, "ground_state": {"method": "r²SCAN", "program": "our DFT code", "energy_above_hull_meV_per_atom": 67, "magnetic_order": "none"}, "notes_on_the_results": {"notes": ["The rest of the states lies in shells that aren't named, such as most elements' outer s, or in no orbital, as between the atoms. At the conduction-band bottom it is so large that the named shells are a poor description. Most metals' empty p shells aren't projected on, so their neighbours' counts and shares take in part of that weight."]}, "run_times": {"this_property": ["Our DFT code, r²SCAN single point with density of states, 2 runs (10 atoms, 7×7×7 k-mesh, 16×16×16 k-mesh for the density of states): 26 to 81 s each on 16 vCPUs.", "Of these, the runs added for the analysis of the shells (methods run: r²SCAN) used 6.9 vCPU-minutes.", "Of these, the runs added for the analysis of the band edges (methods run: r²SCAN) used 22 vCPU-minutes.", "A calculation may also rest on runs that weren't added for it."]}}